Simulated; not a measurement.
{"formula": "Zr3Cu2Zn", "space_group": "Fd-3m", "property": "plasma frequency and Fermi velocity", "method": {"name": "r²SCAN", "program": "The DFT code and BoltzTraP2 26.3.1", "known_error": "In our tests on 28 metals, its plasma frequencies missed the measured ones by 13% in the median and were mostly too high, most of all in the magnets Fe and FeSn, at 1.7 and 2.6 times the measured."}, "notes": ["BoltzTraP2 interpolated the bands from 897 irreducible k-points. The sums over the Fermi surface are at 300 K, without spin–orbit coupling. The plasma frequency is Drude's, unscreened. All electrons are taken to have one mean free path λ, which isn't calculated. Correlations that make electrons heavier are left out."], "values": {"plasma_frequency_eV": 2.32, "rms_fermi_velocity_1e5_m_per_s": 1.91, "resistivity_times_mean_free_path_1e-16_ohm_m2": 18.6}, "structure": {"origin_choice": 2, "cell": {"a": 11.858}, "sites": [["Zr", "48f", 0.4272, 0.125, 0.125], ["Cu", "32e", 0.205, 0.205, 0.205], ["Zn", "16c", 0, 0, 0]], "relaxed_in": "r²SCAN", "starting_structure": "a calculated one from the Materials Project"}, "ground_state": {"method": "r²SCAN", "program": "dft", "energy_above_hull_meV_per_atom": 57, "magnetic_order": "none"}, "notes_on_the_results": {"notes": ["On their own k-mesh, these sums have 0.98 states per eV and atom at the Fermi level."]}, "run_times": {"this_property": ["r²SCAN single point with band energies, 12 runs (24 atoms, 5×5×5 k-mesh): from 13 s (bands at 29 k-points) to 2.0 min (bands at 448 k-points) on 16 vCPUs (AMD EPYC), summing to 11 min.", "BoltzTraP2, band interpolation and Boltzmann transport, 6 runs (24 atoms, 17 bands): from 5 s (16 irreducible k-points) to 27 s (897 irreducible k-points) on 4 vCPUs (AMD EPYC), summing to 62 s.", "Together these used 3.1 vCPU-hours."]}}